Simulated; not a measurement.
{"formula": "HfTiAu4", "space_group": "P4/mmm", "property": "magnetic moments under pressure", "method": {"name": "r²SCAN, from cells of slightly less and more volume with the shape and atoms relaxed, at 0 K", "program": "dft", "known_error": "In our tests of r²SCAN on three strongly magnetic metals, the net moment's fall with pressure was within 12% of the measured one in two of them, but three times too small in YFe₂, and in 29 crystals whose d ln m/d ln V was 1 or more, another meta-GGA found no magnetic order in half, and typically differed by a factor of two in the rest."}, "notes": ["The values leave out spin–orbit coupling.", "The remaining notes are on the crystal's structure and ground state.", "r²SCAN can give a metal moments that are too large, or that the real one lacks, and can choose the wrong order."], "caution": "Some of these results are doubtful; see the notes after them.", "values": {"log_moment_slope_with_log_volume": null, "hydrostatic_bulk_modulus_GPa": 161}, "structure": {"cell": {"a": 3.506, "c": 8.623}, "sites": [["Hf", "1a", 0, 0, 0], ["Ti", "1d", 0.5, 0.5, 0.5], ["Au", "2g", 0, 0, 0.3377], ["Au", "2h", 0.5, 0.5, 0.1698]], "relaxed_in": "r²SCAN", "starting_structure": "a calculated one from the Alexandria database"}, "ground_state": {"method": "r²SCAN", "program": "dft", "energy_above_hull_meV_per_atom": 4, "magnetic_order": "ferromagnetic", "kind_of_order_is_decided_in_this_method": false}, "notes_on_the_results": {"notes": ["With 2% less and more volume (steps of 0.02 in ln V), and the shape and atoms relaxed, in the same magnetic order, the pressure changes by +3.38 and −3.06 GPa, which is a bulk modulus of 161 GPa. Each 1% of volume changes a by 0.39% and c by 0.22%.", "The integral of the spin density's size, which is 0.17 μB per atom, changes by −0.74% when squeezed and by +2.32% when stretched. Those make no single slope, as where the spin state changes. The squeezed side alone gives a d ln m/d ln V of 0.37 and the stretched side 1.16, and neither counts as a result.", "The remaining notes are on the crystal's structure and ground state.", "The magnetic order is undecided, since the lowest states are too close to rank with confidence."]}, "run_times": {"this_property": ["r²SCAN relaxation in a fixed cell, 7 runs (6 atoms, 784 k-points, spin-polarised): from 9 s to 25 s (both of those: 3 steps) on 16 vCPUs, summing to 1.8 min."]}}